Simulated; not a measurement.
{"formula": "Pt4Sn", "space_group": "I4/m", "property": "electric field gradients and quadrupole couplings", "method": {"name": "r²SCAN", "program": "dft", "known_error": "These runs use's own PAW data, which differ from the ground state's."}, "notes": ["The gradients are for atoms at rest. Vzz is the tensor's principal value of largest size.", "Spin–orbit coupling is left out, which can move the gradients at and beside Pt and Sn. In our tests it moved some heavy elements' by next to nothing, and Bi's in Bi₂Se₃ by over half.", "We haven't compared a gradient at Pt with measurement, so the known error doesn't cover it."], "caution": "Some of these results are doubtful; see the notes after them.", "values": {"sites": {"Pt": {"Vzz_1e21_V_per_m2": 7.88, "asymmetry": 0.94, "Vzz_axis": "at right angles to c"}, "Sn": {"Vzz_1e21_V_per_m2": 1.69, "asymmetry": 0.0}}}, "structure": {"cell": {"a": 6.284, "c": 4.095}, "sites": [["Pt", "8h", 0.1971, 0.401, 0], ["Sn", "2a", 0, 0, 0]], "relaxed_in": "r²SCAN", "starting_structure": "a calculated one from the Alexandria database"}, "ground_state": {"method": "r²SCAN", "program": "dft", "energy_above_hull_meV_per_atom": 88, "magnetic_order": "none"}, "notes_on_the_results": {"notes": ["By Löwdin's projections in the DFT code, Pt's d orbitals hold 9.09 electrons, and dxy + dx²−y² − (dxz + dyz)/2 − dz² is +0.03, with z along the axis of Vzz. These counts move charge from anions to cations, so they compare only between sites with like neighbours, and to about 0.03 electron. A positive imbalance makes Vzz more positive, but uneven p orbitals, which aren't counted, often outweigh it.", "The gradient at Pt is what is left of large parts that cancel.", "At Sn, a coarser mesh of k-points may change the gradient by up to a quarter, or by 0.04 × 10²¹ V/m² where it is small.", "Where the asymmetry is near 1, Vzz's sign and axis say little."]}, "run_times": {"this_property": ["r²SCAN single point with electric field gradients (5 atoms, 5,324 k-points): 78 s on 4 vCPUs (Intel Xeon).", "r²SCAN single point with electric field gradients on a coarser k-mesh as a check (5 atoms, 2,592 k-points): 49 s on 4 vCPUs (Intel Xeon).", "r²SCAN single point (5 atoms, 1,215 k-points): 43 s on 4 vCPUs (Intel Xeon).", "Together these used 11 vCPU-minutes."]}}